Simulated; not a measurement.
{"formula": "PbInBrF2", "space_group": "P2_1/m", "property": "spin–orbit splittings at the band edges", "method": {"name": "r²SCAN with spin–orbit coupling", "program": "dft", "known_error": "In our tests on 11 semiconductors with no atom heavier than tellurium, r²SCAN's split-off energies were typically 5% under the measured ones (in Carrier and Wei, arXiv:cond-mat/0403409), while its gaps are usually too narrow, and its spin splittings have had only one test against measurement (Sakano et al., arXiv:1205.3005)."}, "notes": ["The bands, and so the gap, were made self-consistent with spin–orbit coupling, with no atom moved.", "The crystal has an inversion, which with time reversal keeps every level twofold, so no band's spins are split.", "The ground state's gap with the coupling is from another run, whose band edges were sought in another way.", "Coordinates of k are in the reciprocal axes of the conventional cell.", "The remaining notes are on the crystal's structure and ground state.", "Without spin–orbit coupling, the gap in r²SCAN+rVV10 of a halide of Tl or Pb is typically about 10% too narrow.", "With spin–orbit coupling a gap in r²SCAN+rVV10 is usually too narrow, so it needn't be nearer the real one than the gap without."], "structure": {"cell": {"a": 7.187, "b": 4.093, "c": 8.608, "beta": 106.62}, "sites": [["Pb", "2e", 0.1922, 0.25, 0.4212], ["In", "2e", 0.2094, 0.25, 0.9358], ["Br", "2e", 0.582, 0.25, 0.3247], ["F", "2e", 0.0114, 0.25, 0.1283], ["F", "2e", 1.0078, 0.25, 0.6254]], "relaxed_in": "r²SCAN+rVV10", "starting_structure": "a calculated one from the Alexandria database"}, "values": {"r²SCAN_gap_without_the_coupling_eV": 2.74, "r²SCAN_gap_with_the_coupling_eV": 2.47, "valence_top_at": "near k = (0, 0.31, 0.48)", "conduction_bottom_at": "near k = (0.5, 0.42, 0)", "valence_spin_splitting_meV": 0, "valence_spin_splitting_coefficient_α_eV_Å": 0, "conduction_spin_splitting_meV": 0, "conduction_spin_splitting_coefficient_α_eV_Å": 0}, "ground_state": {"method": "r²SCAN+rVV10", "program": "dft", "energy_above_hull_meV_per_atom": 96, "magnetic_order": "none"}, "notes_on_the_results": {"notes": ["Without the coupling, neither edge is a threefold level that lies clear of the other bands, so no split-off energy is given."]}, "run_times": {"this_property": ["r²SCAN single point, 2 runs (10 atoms): 8 s (36 k-points) and 15 s (168 k-points) on 4 vCPUs (Intel Xeon).", "r²SCAN single point with band energies (10 atoms, 36 k-points, bands at 98 k-points): 9 s on 16 vCPUs (Intel Xeon).", "r²SCAN single point with band energies, 2 runs (10 atoms, 36 k-points): 18 s (bands at 68 k-points) and 19 s (bands at 57 k-points) on 4 vCPUs (Intel Xeon).", "r²SCAN+SOC single point with band energies (10 atoms, 36 k-points, with a search for the band edges over many further k-points): 23 s on 16 vCPUs (Intel Xeon).", "Together these used 13 vCPU-minutes."]}}